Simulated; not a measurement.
{"formula": "Li5AlS4", "space_group": "P2_1/m", "property": "band gap", "method": {"name": "HSE06, without phonons or spin–orbit coupling, but for the values that name the coupling", "program": "dft"}, "notes": ["Coordinates of k are in the reciprocal axes of the conventional cell."], "caution": "The crystal's structure or ground state is in some doubt; see the notes after the results.", "values": {"band_gap_eV": 4.68, "gap_type": "indirect", "valence_top_at": "Γ", "conduction_bottom_at": "zone-boundary point k = (0, 0, 0.5)", "least_direct_gap_eV": 4.87, "least_direct_gap_at": "zone-boundary point k = (0, 0, 0.5)", "band_gap_with_spin_orbit_eV": 4.68}, "structure": {"cell": {"a": 6.227, "b": 7.785, "c": 6.867, "beta": 90.76}, "sites": [["Li", "2a", 0, 0, 0], ["Li", "2e", 0.0159, 0.25, 0.4642], ["Li", "2e", 0.3446, 0.25, 0.8347], ["Li", "4f", 0.354, 0.5154, 0.3343], ["Al", "2e", 0.6322, 0.25, 0.1739], ["S", "2e", 0.2687, 0.25, 0.175], ["S", "2e", 0.7522, 0.25, 0.8676], ["S", "4f", 0.243, 0.5147, 0.6697]], "relaxed_in": "r²SCAN", "starting_structure": "a calculated one from the Open Quantum Materials Database"}, "ground_state": {"method": "r²SCAN", "program": "dft", "energy_above_hull_meV_per_atom": 10, "band_gap_eV": 4.2, "magnetic_order": "none"}, "notes_on_the_results": {"notes": ["Spin–orbit coupling doesn't change the gap in r²SCAN on this structure, and so is taken not to change HSE06's.", "The remaining notes are on the crystal's structure and ground state.", "The crystal lies 10 meV per atom above another structure of this formula, one built by analogy with a form of Li₅AlO₄, in space group Pmmn."], "on_the_method": {"known_error": "In our tests on crystals other than halides to which it gave 4 to 6 eV, HSE06 missed 14 measured band gaps by 0.4 eV on average, nearly always too narrow, and 28 edges of absorption by as much, either way."}}, "run_times": {"this_property": ["HSE06 single point with band energies (20 atoms, 16 k-points, bands at 4 k-points): 9 s on 16 vCPUs (AMD EPYC).", "r²SCAN+SOC single point with band energies (20 atoms, 36 k-points, with a search for the band edges over many further k-points): 13 s on 16 vCPUs (AMD EPYC).", "Together these used 5.9 vCPU-minutes.", "Of these, the runs added for a study of the band edges with spin–orbit coupling (methods run: r²SCAN+SOC) used 3.5 vCPU-minutes.", "A calculation may also rest on runs that weren't added for it."]}}